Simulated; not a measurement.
{"formula": "CdInBr3", "space_group": "Pnma", "property": "spin–orbit splittings at the band edges", "method": {"name": "r²SCAN with spin–orbit coupling", "program": "dft", "known_error": "In our tests on 11 semiconductors with no atom heavier than tellurium, r²SCAN's split-off energies were typically 5% under the measured ones (in Carrier and Wei, arXiv:cond-mat/0403409), while its gaps are usually too narrow, and its spin splittings have had only one test against measurement (Sakano et al., arXiv:1205.3005)."}, "notes": ["The bands, and so the gap, were made self-consistent with spin–orbit coupling, with no atom moved.", "The crystal has an inversion, which with time reversal keeps every level twofold, so no band's spins are split.", "Coordinates of k are in the reciprocal axes of the conventional cell.", "The remaining notes are on the crystal's structure and ground state.", "The gap of a halide in r²SCAN+rVV10 is typically 25 to 35% too narrow, by our tests."], "values": {"r²SCAN_gap_without_the_coupling_eV": 2.31, "r²SCAN_gap_with_the_coupling_eV": 2.28, "valence_top_at": "near k = (0.04, 0, 0)", "conduction_bottom_at": "near k = (0, 0.48, 0)", "valence_spin_splitting_meV": 0, "valence_spin_splitting_coefficient_α_eV_Å": 0, "conduction_spin_splitting_meV": 0, "conduction_spin_splitting_coefficient_α_eV_Å": 0}, "structure": {"cell": {"a": 9.42, "b": 4.086, "c": 15.302}, "sites": [["Cd", "4c", 0.167, 0.25, 0.0558], ["In", "4c", 0.4547, 0.25, 0.8236], ["Br", "4c", 0.0237, 0.25, 0.8941], ["Br", "4c", 0.1639, 0.25, 0.4932], ["Br", "4c", 0.2893, 0.25, 0.2148]], "relaxed_in": "r²SCAN+rVV10", "starting_structure": "a calculated one from the Materials Project"}, "ground_state": {"method": "r²SCAN+rVV10", "program": "dft", "energy_above_hull_meV_per_atom": 0, "magnetic_order": "none"}, "notes_on_the_results": {"notes": ["Without the coupling, neither edge is a threefold level that lies clear of the other bands, so no split-off energy is given."]}, "run_times": {"this_property": ["r²SCAN single point, 2 runs (20 atoms): 13 s (16 k-points) and 29 s (72 k-points) on 4 vCPUs (AMD EPYC).", "r²SCAN single point with band energies, 2 runs (20 atoms, 16 k-points): 13 s (bands at 20 k-points) and 17 s (bands at 45 k-points) on 16 vCPUs (AMD EPYC).", "r²SCAN single point with band energies (20 atoms, 16 k-points, bands at 14 k-points): 25 s on 4 vCPUs (AMD EPYC).", "r²SCAN+SOC single point with band energies (20 atoms, 16 k-points, with a search for the band edges over many further k-points): 21 s on 16 vCPUs (AMD EPYC).", "Together these used 18 vCPU-minutes."]}}